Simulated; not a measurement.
{"material": "amorphous Ta₃₁Hf₂₈Ti₂₁Ge₂₀ oxide", "nominal_atomic_percent": {"Ge": 6.34, "Hf": 8.87, "O": 68.3, "Ta": 9.83, "Ti": 6.66}, "how_its_cells_were_made": "The learned potential PET-MAD-S 1.6 cooled 6 melts of about 102 atoms (starting temperature 3900 to 4400 K) at 86 to 97 K/ps, with its pressure corrected to DFT's, to 45% of their starting temperature, and then to 300 K in a few ps. VASP, in r²SCAN+rVV10 without spin, then relaxed each glass's atoms and volume at 0 K. Springs kept the hot anions from pairing. So fast a quench leaves more disorder than a real glass has, and the composition may really crystallise or unmix.", "cell": "Number 1 of 6. One cell's values scatter about the glass's.", "atoms_in_the_cell": {"Ge": 6, "Hf": 9, "O": 69, "Ta": 10, "Ti": 7}, "structure": {"method": "A learned potential's quench, last relaxed in r²SCAN+rVV10 by our DFT code.", "cubic_cell_side_angstrom": 11.044, "positions_angstrom": {"Ge": [[8.09, 4.96, 9.63], [10.72, 0.66, 7.38], [1.52, 5.13, 7.65], [10.32, 10.83, 3.14], [1.01, 4.47, 2.51], [5.11, 7.75, 9.53]], "Hf": [[4.62, 10.48, 2.43], [7.3, 1.43, 2.01], [6.24, 2.53, 6.79], [3.99, 2.99, 3.81], [1.84, 0.89, 2.24], [4.68, 4.51, 8.83], [7.53, 5.54, 6.37], [3.25, 1.21, 7.11], [8.29, 1.67, 9.8]], "O": [[10.44, 4.3, 1.84], [7.07, 9.99, 6.87], [1.19, 1.54, 7.18], [3.19, 10.77, 0.89], [2.62, 10.13, 3.3], [1.23, 6.96, 7.29], [4.15, 9.19, 9.49], [3.1, 0.83, 9.1], [8.06, 3.13, 3.18], [6.62, 7.13, 3.55], [0.44, 7.43, 10.31], [1.67, 2.01, 0.48], [5.07, 0.81, 6.24], [9.82, 0.79, 8.81], [6.22, 7.6, 8.18], [6.09, 0.59, 3.42], [10.41, 3.41, 4.36], [10.11, 7.33, 5.23], [4.87, 9.74, 4.49], [1.26, 9.96, 10.11], [7.63, 9.54, 9.43], [5.1, 3.61, 5.31], [7.16, 2.64, 0.39], [9.52, 9.1, 0.17], [9.06, 6.13, 10.54], [9.58, 6.81, 2.77], [7.86, 7.62, 6.04], [5.02, 5.69, 1.34], [0.2, 10.72, 1.58], [8.4, 0.4, 0.47], [3.47, 7.41, 5.15], [8.04, 3.57, 6.07], [8.48, 5.83, 8.13], [2.71, 2.17, 5.31], [0.98, 8.12, 1.9], [8.97, 3.48, 9.61], [4.61, 8.45, 2.1], [0.98, 5.85, 3.55], [1.16, 8.52, 4.86], [6.93, 1.71, 8.48], [2.85, 10.27, 6.43], [7.46, 1.29, 5.5], [3.32, 5.26, 7.12], [9.74, 8.06, 7.97], [6.41, 4.86, 10.1], [2.32, 4.14, 9.06], [4.13, 6.34, 9.5], [1.02, 4.12, 6.28], [0.56, 0.76, 3.89], [0.05, 5.17, 8.66], [6.19, 7.96, 10.93], [6.13, 10.74, 1.04], [10.14, 1.58, 5.97], [8.94, 0.84, 3.18], [7.63, 8.45, 1.79], [1.75, 2.98, 3.11], [4.37, 2.75, 7.81], [5.77, 6.17, 5.69], [8.36, 5.58, 4.48], [4.31, 3.52, 10.78], [3.71, 1.29, 2.75], [7.61, 9.56, 4.35], [6.24, 4.47, 7.6], [3.5, 4.92, 3.75], [9.96, 9.16, 3.52], [5.54, 3.07, 2.34], [10.95, 10.08, 6.77], [7.48, 5.23, 1.59], [1.96, 4.8, 1.02]], "Ta": [[0.29, 8.97, 0.34], [2.44, 3.52, 10.83], [8.86, 4.88, 2.77], [8.31, 7.84, 4.11], [7.63, 9.62, 0.26], [5.95, 7.26, 1.79], [6.41, 10.76, 5.23], [4.09, 5.65, 5.4], [0.05, 8.2, 6.54], [3.01, 9.26, 4.92]], "Ti": [[5.94, 4.11, 0.92], [10.24, 6.63, 9.24], [7.69, 8.6, 7.76], [0.23, 7.51, 3.43], [3.03, 10.46, 10.14], [0.8, 2.57, 5.36], [8.88, 2.47, 4.84]]}}, "density": {"method": "The volume that VASP's r²SCAN+rVV10 gave after the learned potential's quench.", "known_error": "It was 4% from the measured density (root mean square) in 45 oxide glasses and dense films.", "g_per_cm3": 6.52}, "thermal_conductivity": {"method": "Calculated by the harmonic theory of Allen and Feldman, in r²SCAN+rVV10 without spin, by our plane-wave PAW DFT code. That relaxed the cell's atoms again at its volume, to 0.003 eV/Å, and found its force constants by perturbation theory, at 500 eV and Γ. They were interpolated to 4×4×4 wavevectors, with the long-ranged forces of the Born charges. A mode's diffusivity sums its couplings to the others by the heat flux, and we gave that sum's delta function a Gaussian's standard deviation of 1.1 meV, which is four spacings of the lower half of the modes. The modes have Bose–Einstein statistics, and the structure is frozen at every temperature. Anharmonicity, the long free paths of sound waves, any electrons' heat and a film's interfaces are left out.", "known_error": "It usually reads low, and it failed its check on films. For about 55 bulk oxide glasses at room temperature, it gave a median 0.8 of the measured value, and 0.65 to 1.1 for eight in ten. About a quarter of those were measured as diffusivities, which we multiplied by our own heat capacities. For 19 oxide and nitride films the median was 0.8 too, but that range was 0.5 to 1.6, and it predicted the changes between one laboratory's films no better than assuming none. In–Zn and In–Ga–Zn oxides read 0.45 to 0.75, and no oxide of Hf or Zr could be checked. Other temperatures are nearly unchecked, and the cold values can be much lower still, as Si₃N₄'s was at 100 K.", "at_300_k_w_per_m_k": 0.717, "along_x_y_and_z_at_300_k_w_per_m_k": [0.717, 0.743, 0.691], "by_temperature_w_per_m_k": {"100 K": 0.372, "150 K": 0.501, "200 K": 0.594, "250 K": 0.664, "300 K": 0.717, "400 K": 0.787, "500 K": 0.828, "600 K": 0.854}}, "dielectric_response": {"method": "Perturbation theory in r²SCAN+rVV10 by our DFT code, on a shifted 2×2×2 mesh, with the ions' part from the harmonic modes at Γ. One soft mode can dominate that part in a cell.", "known_error": "These weren't themselves checked against measurements. In 356 oxide cells both constants were a median 2% above those of a method in VASP, whose static constant erred by about 25% against measured oxides. That one was 1.6 to 1.8 times too high for five of nine films with much La or Zr, and only 0.4 to 0.6 of the four highest measured constants, those of Nb₂O₅, SrTa₂O₆, LaLuO₃ and a bismuth borate.", "electronic_dielectric_constant": 4.13, "static_dielectric_constant": 16.0, "mean_born_charges_e": {"Ge": 3.96, "Hf": 5.15, "O": -2.36, "Ta": 5.87, "Ti": 4.9}}, "run_times": ["r²SCAN+rVV10 relaxation, perturbation theory with a field and Allen–Feldman sums in our DFT code (101 atoms): 763 s on 16 vCPUs (AMD EPYC)."]}